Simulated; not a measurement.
{"formula": "CaB8O11(OH)4", "space_group": "P2_1", "property": "spontaneous polarisation and its reversal", "method": {"name": "r²SCAN, with a search for a non-polar structure from which the Berry phase could be followed, at 0 K", "program": "The DFT code, with our own scripts for that search", "known_error": "The search can miss a real ferroelectric, as in our tests it did NaNO₂, which reverses by turning its groups."}, "notes": ["The remaining notes are on the crystal's structure and ground state.", "The gap in r²SCAN is typically 20 to 30% too narrow, by our tests."], "structure": {"cell": {"a": 7.446, "b": 8.321, "c": 9.778, "beta": 108.06}, "sites": [["Ca", "2a", 0.0987, 0.0011, 0.2777], ["H", "2a", 0.3272, 0.5241, 0.906], ["H", "2a", 0.373, 0.5293, 0.1782], ["H", "2a", 0.3645, 0.05, 0.5692], ["H", "2a", 0.3643, 0.0136, 0.1026], ["B", "2a", 0.013, 0.3329, 0.4869], ["B", "2a", 0.0375, 0.3428, 0.0193], ["B", "2a", 0.0816, 0.0925, 0.9029], ["B", "2a", 0.0872, 0.0922, 0.6428], ["B", "2a", 0.1267, 0.3785, 0.2822], ["B", "2a", 0.3848, 0.0825, 0.8492], ["B", "2a", 0.4053, 0.4802, 0.7308], ["B", "2a", 0.4159, 0.4716, 0.48], ["O", "2a", -0.0003, 0.2479, 0.6024], ["O", "2a", 0.0162, 0.2567, 0.8971], ["O", "2a", 0.0103, 0.0193, 0.7549], ["O", "2a", 0.0195, 0.9992, 0.0044], ["O", "2a", 0.0531, 0.9866, 0.5204], ["O", "2a", 0.0752, 0.2705, 0.3804], ["O", "2a", 0.1096, 0.2828, 0.1547], ["O", "2a", 0.2746, 0.5097, 0.8017], ["O", "2a", 0.2892, 0.0858, 0.9473], ["O", "2a", 0.2938, 0.106, 0.7069], ["O", "2a", 0.3175, 0.443, 0.3399], ["O", "2a", 0.3328, 0.4523, 0.5862], ["O", "2a", 0.4008, 0.0239, 0.4827], ["O", "2a", 0.4039, 0.9769, 0.2048], ["O", "2a", 0.4248, 0.5527, 0.1001]], "relaxed_in": "r²SCAN", "starting_structure": "a measured one from the Crystallography Open Database"}, "values": {"spontaneous_polarisation_μC_per_cm2": null, "switching_barrier_upper_bound_meV_per_atom": null, "polar_well_depth_upper_bound_meV_per_atom": null, "ideal_switching_field_upper_bound_MV_per_cm": null}, "ground_state": {"method": "r²SCAN", "program": "dft", "energy_above_hull_meV_per_atom": 0, "magnetic_order": "none"}, "notes_on_the_results": {"notes": ["No polarisation is given. It would be the change from a non-polar structure that lies halfway between the crystal and a copy with its whole polarisation reversed. No such structure was found in the crystal's own cell that the atoms could reach by moving directly, without colliding. A non-polar structure that leads to no such copy may still lie nearby. Each atom is taken straight to a nearby place of its kind in the reversed copy, so routes on which a group turns far, and most on which layers slide, aren't tried."]}}